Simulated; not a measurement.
{"material": "ZnO with Y on 8.33% of the cation sites and compensating vacancies on 4.17% of the cation sites, stress-free", "series": ["ZnO with 4 X on cation sites and 2 cation vacancies, in a cell of 48 formula units, stress-free: the element X changes", "ZnO with 2n Y on cation sites and n cation vacancies, in a cell of 48 formula units, stress-free: the number n changes"], "method": "Plane-wave PAW DFT in our DFT code, with static nuclei, in a neutral periodic cell of 48 formula units, Zn42Y4O48. Structures were searched with the learned potential PET-MAD, which also proposed the steps, and relaxed on r²SCAN+rVV10's forces at the k-point (¼, ¼, ¼). Values in r²SCAN, PBEsol and LDA are each relaxed again in that functional, on its own lattice, and HSE06's are single points on the r²SCAN+rVV10 structures. Energies, gaps and charges are taken on four k-points that include Γ, after a search for lower electronic states, which also tries spin in the main method, and in the others if the gap is narrow. A gap is between the last filled and the first empty level there, a defect's included. The smooth cutoff is centred at 570 eV, or 510 eV in HSE06. The cell's size and c/a are free, and it keeps its hexagonal or cubic shape. The cations are in one fixed quasi-random arrangement. Coordinations are Hoppe's effective ones, with their weighted bond lengths. PET-MAD tried each compensating vacancy or guest anion on each site in turn, separately in each stress-free phase. The layered structure is the wurtzite's own cell, relaxed with each column's mean buckling held at zero, so it needn't be a minimum. Rock salt and zinc blende have a quasi-random arrangement of their own. Two cells' levels are lined up by the mean electrostatic potential at their O atoms. There is no vibrational, surface or interface energy.", "known_errors": ["The checks against measurements give mean differences, for r²SCAN+rVV10 unless another method is named. Our marks were set beforehand. A value's is in brackets, and changes between compositions or stresses have to be within 50% of their size, with 80% going the right way.", "The lattice constant a, against AlScN and GaScN films: 0.8% off on 13 values (mark 1%); the changes are 31% off; 9 of 9 go the right way. This met our marks.", "The ratio c/a, against AlScN, AlBN, GaScN and ZnMgO films: 0.9% off on 20 values (mark 1.5%); the changes are 33% off; 12 of 12 go the right way. This met our marks.", "The HSE06 gap, against AlScN, AlBN, AlYN and ZnMgO films: 12% off on 13 values (mark 10%); the changes are 39% off; 7 of 8 go the right way. This missed our marks.", "The dopant's share past which rock salt is lower than wurtzite, against where it first appears in films: 33% off on 4 values (mark 25%). This missed our marks. It's 49% against 35 to 40% in AlScN, 37% against 58% in ZnMgO, and 19% against 30% in AlCrN.", "Other dopants weren't checked, nor the effects of vacancies or strain.", "VASP's r²SCAN+rVV10 differs by 1% on 7 energies (of 339 meV per formula unit on average).", "In undoped crystals, on 33 energies (of 350 meV per formula unit on average), the differences from the RPA are 3% for r²SCAN+rVV10, 5% for r²SCAN, 9% for PBEsol, 6% for LDA and 4% for HSE06.", "A doped cell's stress-free phases are searched twice, the second time harder. So a lower form may remain.", "Another quasi-random arrangement of the dopants changed 36 energies between phases by 5% on average, and 27 meV per formula unit at most."], "energy_over_the_wurtzite_phase_meV_per_formula_unit": {"layered hexagonal (held flat)": {"r²SCAN+rVV10": 110.0, "r²SCAN": 117.2, "PBEsol": 115.5, "LDA": 119.1, "HSE06": 122.3, "methods_agree_on_the_sign": "yes"}, "rock salt": {"r²SCAN+rVV10": 80.8, "r²SCAN": 127.1, "PBEsol": 137.4, "LDA": 127.5, "HSE06": 171.4, "methods_agree_on_the_sign": "yes"}, "zinc blende": {"r²SCAN+rVV10": 7.4, "r²SCAN": 10.2, "PBEsol": 7.7, "LDA": 4.2, "HSE06": 17.9, "methods_agree_on_the_sign": "yes"}}, "lowest_of_these": {"r²SCAN+rVV10": "wurtzite", "r²SCAN": "wurtzite", "PBEsol": "wurtzite", "LDA": "wurtzite", "HSE06": "wurtzite"}, "changes": {"from": "ZnO, stress-free", "the layered hexagonal (held flat) phase's energy over the wurtzite phase's, in meV per formula unit": {"r²SCAN+rVV10": 2.4, "r²SCAN": -1.6, "PBEsol": -6.2, "LDA": -5.3, "HSE06": -8.9, "methods_agree_on_the_sign": "no"}, "the rock salt phase's energy over the wurtzite phase's, in meV per formula unit": {"r²SCAN+rVV10": -70.9, "r²SCAN": -78.8, "PBEsol": -86.8, "LDA": -89.2, "HSE06": -92.0, "methods_agree_on_the_sign": "yes"}, "the zinc blende phase's energy over the wurtzite phase's, in meV per formula unit": {"r²SCAN+rVV10": -10.0, "r²SCAN": -7.8, "PBEsol": -6.3, "LDA": -9.0, "HSE06": -5.0, "methods_agree_on_the_sign": "yes"}, "the wurtzite phase's gap, in eV": {"r²SCAN+rVV10": 0.19, "r²SCAN": 0.17, "PBEsol": 0.19, "LDA": 0.19, "HSE06": 0.08, "methods_agree_on_the_sign": "yes"}, "the wurtzite phase's last filled and first empty levels, in eV": {"HSE06": [0.0, 0.08]}}, "phases": {"wurtzite": {"search": "PET-MAD relaxed 171 starts, of which 167 kept this phase, and r²SCAN+rVV10 refined 10.", "r²SCAN+rVV10": {"a_A": 3.232, "c_A": 5.233, "c_over_a": 1.619, "mean_u": 0.3765, "least_and_most_buckling_of_a_column_A": [0.51, 0.77], "volume_per_cation_site_A3": 23.67, "by_element": {"Zn": {"coordination": 4.0, "bond_A": 1.969, "bader_charge_e": 1.28}, "Y": {"coordination": 4.6, "bond_A": 2.21, "bader_charge_e": 2.21}, "O": {"coordination": 3.8, "bond_A": 1.98, "bader_charge_e": -1.3}}}, "r²SCAN": {"a_A": 3.247, "c_A": 5.249}, "PBEsol": {"a_A": 3.24, "c_A": 5.244}, "LDA": {"a_A": 3.197, "c_A": 5.184}, "gap_eV": {"r²SCAN+rVV10": 1.4, "r²SCAN": 1.43, "PBEsol": 0.91, "LDA": 1.0, "HSE06": 2.65}, "lowest_sites_found": [{"what": "cation vacancy", "bonded_sites": ["O", "O", "O", "O"], "nearest_dopant_A": 3.2, "nearest_vacancy_A": 3.2}, {"what": "cation vacancy", "bonded_sites": ["O", "O", "O", "O"], "nearest_dopant_A": 3.2, "nearest_vacancy_A": 3.2}]}, "layered hexagonal (held flat)": {"r²SCAN+rVV10": {"a_A": 3.45, "c_A": 4.467, "c_over_a": 1.295, "mean_u": 0.5, "least_and_most_buckling_of_a_column_A": [0.0, 0.0], "volume_per_cation_site_A3": 23.03, "by_element": {"Zn": {"coordination": 4.3, "bond_A": 2.021, "bader_charge_e": 1.3}, "Y": {"coordination": 4.6, "bond_A": 2.179, "bader_charge_e": 2.17}, "O": {"coordination": 4.2, "bond_A": 2.036, "bader_charge_e": -1.32}}}, "r²SCAN": {"a_A": 3.457, "c_A": 4.497}, "PBEsol": {"a_A": 3.449, "c_A": 4.501}, "LDA": {"a_A": 3.41, "c_A": 4.434}, "gap_eV": {"r²SCAN+rVV10": 1.43, "r²SCAN": 1.46, "PBEsol": 0.93, "LDA": 1.03, "HSE06": 2.66}, "last_filled_and_first_empty_levels'_shifts_from_the_wurtzite_phase_eV": {"HSE06": [-0.01, 0.0]}}, "rock salt": {"search": "PET-MAD relaxed 171 starts, of which 171 kept this phase, and r²SCAN+rVV10 refined 18.", "r²SCAN+rVV10": {"a_A": 4.309, "volume_per_cation_site_A3": 20.0, "by_element": {"Zn": {"coordination": 5.8, "bond_A": 2.126, "bader_charge_e": 1.33}, "Y": {"coordination": 5.7, "bond_A": 2.236, "bader_charge_e": 2.19}, "O": {"coordination": 5.6, "bond_A": 2.134, "bader_charge_e": -1.34}}}, "r²SCAN": {"a_A": 4.323}, "PBEsol": {"a_A": 4.317}, "LDA": {"a_A": 4.265}, "gap_eV": {"r²SCAN+rVV10": 1.87, "r²SCAN": 1.86, "PBEsol": 1.21, "LDA": 1.42, "HSE06": 3.05}, "last_filled_and_first_empty_levels'_shifts_from_the_wurtzite_phase_eV": {"HSE06": [-0.04, 0.36]}, "lowest_sites_found": [{"what": "cation vacancy", "bonded_sites": ["O", "O", "O", "O", "O", "O"], "nearest_dopant_A": 3.0, "nearest_vacancy_A": 3.0}, {"what": "cation vacancy", "bonded_sites": ["O", "O", "O", "O", "O", "O"], "nearest_dopant_A": 3.0, "nearest_vacancy_A": 3.0}]}, "zinc blende": {"search": "PET-MAD relaxed 171 starts, of which 171 kept this phase, and r²SCAN+rVV10 refined 8.", "r²SCAN+rVV10": {"a_A": 4.543, "volume_per_cation_site_A3": 23.44, "by_element": {"Zn": {"coordination": 4.0, "bond_A": 1.967, "bader_charge_e": 1.27}, "Y": {"coordination": 4.6, "bond_A": 2.233, "bader_charge_e": 2.21}, "O": {"coordination": 3.7, "bond_A": 1.978, "bader_charge_e": -1.3}}}, "r²SCAN": {"a_A": 4.561}, "PBEsol": {"a_A": 4.553}, "LDA": {"a_A": 4.494}, "gap_eV": {"r²SCAN+rVV10": 1.47, "r²SCAN": 1.51, "PBEsol": 0.99, "LDA": 1.08, "HSE06": 2.75}, "last_filled_and_first_empty_levels'_shifts_from_the_wurtzite_phase_eV": {"HSE06": [-0.14, -0.04]}, "lowest_sites_found": [{"what": "cation vacancy", "bonded_sites": ["O", "O", "O", "O"], "nearest_dopant_A": 3.2, "nearest_vacancy_A": 3.2}, {"what": "cation vacancy", "bonded_sites": ["O", "O", "O", "O"], "nearest_dopant_A": 3.2, "nearest_vacancy_A": 3.2}]}}, "r²SCAN+rVV10_structure_of_the_wurtzite_phase": {"cell_A": [[9.696, 0.0, 0.0], [0.0, 11.196, 0.0], [0.0, 0.0, 10.467]], "fractional_positions": {"Zn": "0.0017 0.0055 0.9967; 0.1684 0.2498 0.9951; 0.9958 0.1720 0.2497; 0.1437 0.4138 0.2444; 0.0185 0.9932 0.4943; 0.1665 0.2383 0.4984; 0.0029 0.1689 0.7472; 0.1565 0.4145 0.7548; 0.9954 0.5069 0.9982; 0.1622 0.7566 0.9941; 0.9925 0.6724 0.2544; 0.1655 0.9248 0.2457; 0.9809 0.4939 0.4979; 0.0204 0.6708 0.7432; 0.1675 0.9165 0.7473; 0.3344 0.0069 0.9898; 0.4995 0.2459 0.0122; 0.3253 0.1707 0.2569; 0.4943 0.4190 0.2559; 0.4996 0.2379 0.4934; 0.3327 0.1511 0.7350; 0.3237 0.5042 0.0208; 0.5068 0.7549 0.9851; 0.3188 0.6860 0.2313; 0.4942 0.9396 0.2327; 0.3377 0.6742 0.7627; 0.5163 0.9197 0.7552; 0.6746 0.0066 0.9974; 0.8331 0.2556 0.0009; 0.6696 0.1710 0.2537; 0.8201 0.4257 0.2494; 0.6792 0.9880 0.4932; 0.8351 0.2419 0.5021; 0.6757 0.1603 0.7471; 0.8380 0.4204 0.7585; 0.6658 0.5179 0.0171; 0.8297 0.7505 0.9983; 0.8396 0.9224 0.2461; 0.6664 0.4906 0.5056; 0.8864 0.7472 0.5051; 0.6745 0.6786 0.7069; 0.8457 0.9192 0.7500", "Y": "0.3542 0.8502 0.5196; 0.4939 0.4104 0.7638; 0.3031 0.5270 0.4818; 0.6272 0.7083 0.3109", "O": "0.9994 0.0085 0.1830; 0.1624 0.2518 0.1821; 0.9977 0.1609 0.4372; 0.1429 0.4025 0.4323; 0.0079 0.0050 0.6847; 0.1725 0.2514 0.6895; 0.9980 0.1725 0.9356; 0.1653 0.4208 0.9425; 0.9866 0.5060 0.1851; 0.1500 0.7591 0.1795; 0.0323 0.6486 0.4345; 0.1774 0.9178 0.4262; 0.9993 0.5014 0.6883; 0.1858 0.7540 0.6790; 0.9997 0.6704 0.9333; 0.1675 0.9225 0.9342; 0.3268 0.0131 0.1762; 0.4990 0.2535 0.1976; 0.3328 0.1701 0.4377; 0.4912 0.4173 0.4522; 0.3430 0.9865 0.6862; 0.5044 0.2355 0.6846; 0.3371 0.1750 0.9277; 0.4966 0.4216 0.9694; 0.3189 0.5051 0.2111; 0.4794 0.7721 0.1658; 0.3933 0.6829 0.4053; 0.5417 0.8927 0.4070; 0.3200 0.5076 0.6907; 0.4949 0.7566 0.6882; 0.3314 0.6656 0.9471; 0.5056 0.9267 0.9388; 0.6737 0.0089 0.1837; 0.8303 0.2587 0.1887; 0.6699 0.1589 0.4408; 0.8234 0.4050 0.4367; 0.6787 0.9974 0.6831; 0.8360 0.2546 0.6914; 0.6660 0.1743 0.9358; 0.8244 0.4239 0.9461; 0.6517 0.5201 0.2080; 0.8208 0.7537 0.1921; 0.7096 0.6566 0.4909; 0.8503 0.9084 0.4344; 0.6705 0.4985 0.6963; 0.8550 0.7563 0.6919; 0.6678 0.6694 0.9243; 0.8369 0.9193 0.9383"}}, "run_times": ["one phase's search with PET-MAD, and its r²SCAN+rVV10 relaxations in our DFT code, 6 runs (94 atoms): 504 to 2,260 s each on 8 vCPUs (AMD EPYC, AMD EPYC 9755, Intel Xeon, Intel Xeon Platinum 8124M).", "one route's r²SCAN+rVV10 relaxations and elastic bands in our DFT code, with starts and steps from PET-MAD (94 atoms): 722 s on 8 vCPUs (AMD EPYC 9755).", "r²SCAN+rVV10 single points in our DFT code, with a search for lower electronic states and Bader charges (94 atoms): 887 s on 8 vCPUs (AMD EPYC 9755).", "the phases, bands and saddle relaxed again in r²SCAN, in our DFT code, with steps from PET-MAD (94 atoms): 625 s on 8 vCPUs (AMD EPYC 9755).", "r²SCAN single points in our DFT code, with a search for lower electronic states (94 atoms): 445 s on 8 vCPUs (AMD EPYC 9755).", "the phases, bands and saddle relaxed again in PBEsol, in our DFT code, with steps from PET-MAD (94 atoms): 618 s on 8 vCPUs (AMD EPYC 9755).", "PBEsol single points in our DFT code, with a search for lower electronic states (94 atoms): 132 s on 8 vCPUs (AMD EPYC 9755).", "the phases, bands and saddle relaxed again in LDA, in our DFT code, with steps from PET-MAD (94 atoms): 425 s on 8 vCPUs (AMD EPYC 9755).", "LDA single points in our DFT code, with a search for lower electronic states (94 atoms): 116 s on 8 vCPUs (AMD EPYC 9755).", "HSE06 single points in our DFT code, with a search for lower electronic states (94 atoms): 43 s on one H100."]}